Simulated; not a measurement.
{"fragment": "Mo((CH3)3CN)2(N(CH3)2)2", "formula": "MoC12H30N4", "face": "hexagonal MoSi₂(10-11)", "about": "Part of a network of reactions for the thermal atomic layer deposition of MoSi2 on itself. The slab was cut from the crystal at rev-vdW-DF2's lattice (a = 4.612, c = 6.600 Å), and is 6.8 Å thick, with its lowest 45% of atoms held and Si outermost. In rev-vdW-DF2 it had the lowest surface energy, by only 0.7%, of 24 endings of 6 low-index faces that aren't polar, each in its smallest cell, at chemical potentials midway between those of the film's equilibria with its two neighbouring solids. In rev-vdW-DF2's tests of this slab with Cl, CO and an adatom, a finer k-mesh than the energies' moved an energy of adsorption by up to 0.02 eV (1.5%), a wider cell (where the site was the same) by 0.02 eV (1.3%), and more held layers by 0.03 eV (2.0%), where the percentages are of those energies' mean size. The solid MoSi2 of a cycle's reactions is the usual form, against which this one's static energy is +0.028 eV an atom in rev-vdW-DF2. The film is taken to be this form of the crystal, though it may grow in another, or be amorphous.", "method": "Plane-wave PAW DFT. rev-vdW-DF2 made the structures and vibrations, from starts that learned potentials proposed, and r²SCAN+rVV10, optB88-vdW and RPBE are single points on those structures. optB88-vdW is close kin to rev-vdW-DF2, so their agreement shows little, and RPBE has no dispersion, so it binds large fragments too weakly. A star marks what is adsorbed. Each fragment is alone in its cell on a clean face, where a film that grows is crowded and rough. Energies are electronic, with no zero-point energy unless they say so. The slab is Mo30Si70, with its lowest 45 atoms held, in a cell of 1.78 nm² by 25 Å, with a dipole correction. Its k-mesh is 2×2 shifted for structures and 2×2 shifted for energies, which are extrapolated from a Gaussian smearing of 0.2 eV. Each energy had a search for lower electronic states. rev-vdW-DF2's also tested for a magnet, and the other methods have spin only where it found one. Free molecules and solids were relaxed in rev-vdW-DF2 too, in cells and meshes of their own, and each method has one cutoff for them and the slab. Atoms count as bonded within 1.22 times the sum of their covalent radii plus 0.1 Å, and hollows of different stacking aren't told apart. Wavenumbers are with the slab held still, so by the reduced mass the stretch of a bond to one of its atoms is too low, by up to about half where that atom is much the lighter.", "search": "The learned potential PET-MAD relaxed 112 starts, which were made by bringing the free molecule down onto the face, and as that could put its centre on the slab, 72 more that were docked. It then tried 96 changes to the lowest. Another learned potential relaxed 144 more starts. DFT relaxed 4 of the proposed structures.", "known_errors": ["Against 9 binding energies of H, O and small molecules on Ru, Rh and Ir, derived from measurements, the mean absolute error was 0.33 eV (29% of the mean size) in rev-vdW-DF2, 0.49 (43%) in r²SCAN+rVV10, 0.33 (29%) in optB88-vdW and 0.29 (25%) in RPBE. In rev-vdW-DF2, all of them were too strong. RPBE's error is mostly that of NH₃ and two alkanes, which it binds too weakly or not at all. In rev-vdW-DF2, 7 differences between them of over 0.2 eV (0.61 on average) were 25% off, and 100% had the right sign. So rev-vdW-DF2 missed our pass mark (0.2 eV and 25%, with differences under 50% off and 85% right in sign). Trends between faces are barely tested. No measured case had a halogen, a precursor or a large ligand, or was on Mo or a compound.", "In all 26 whole reactions that were checked against tabulated enthalpies (of metal halides, carbonyls and RuO₄), all four methods put the way from the gaseous precursor to the film too far uphill, by a mean 1.6 to 1.9 eV a molecule (47% to 57% of the mean size). Their spread doesn't show this error, and how it's shared among the steps is unknown.", "A random 75 early fragments were searched again, about three times as hard and from another seed. In rev-vdW-DF2 that found a state over 0.1 eV lower (3% of a mean formation energy) in 6 of them, by at most 0.8 eV. The larger ones among them had had about 50 to 65 starts on PET-MAD, where later ones have 112."], "adsorption_energy_eV": {"reaction": "Mo((CH3)3CN)2(N(CH3)2)2(g) → Mo((CH3)3CN)2(N(CH3)2)2*", "rev-vdW-DF2": -2.34, "r²SCAN+rVV10": -2.81, "optB88-vdW": -2.41, "RPBE": 0.9, "range": "3.71 eV, 175% of their mean size (0.47 eV without RPBE)", "signs": "differ, but only by RPBE's"}, "formation_energy_eV": {"reaction": "Mo(solid) + 12 CH4(g) + 4 NH3(g) → Mo((CH3)3CN)2(N(CH3)2)2* + 15 H2(g)", "rev-vdW-DF2": 8.18, "r²SCAN+rVV10": 9.19, "optB88-vdW": 7.72, "RPBE": 13.89, "range": "6.17 eV, 63% of their mean size (1.47 eV without RPBE)", "signs": "agree"}, "desorption": {"about": "Whole, by detailed balance with an ideal gas, assuming that every collision sticks with no barrier, on 15 sites a nm². It may react sooner. The adsorbate's atoms vibrate harmonically on a rigid slab, with imaginary modes and those under 50 cm⁻¹ raised to that, which understates the entropy of what is loosely bound.", "°C": [200, 300, 400], "rev-vdW-DF2_zero_point_change_on_adsorbing_eV": 0.17, "free_energy_of_adsorption_at_10_Pa_eV": {"rev-vdW-DF2": [-0.29, 0.12, 0.52], "r²SCAN+rVV10": [-0.76, -0.35, 0.05], "optB88-vdW": [-0.35, 0.06, 0.46]}, "log10_rate_constant_per_s": {"rev-vdW-DF2": [0.6, 4.7, 7.5], "r²SCAN+rVV10": [-4.4, 0.5, 4.0], "optB88-vdW": [-0.1, 4.1, 7.0], "range": [5.0, 4.2, 3.5]}, "unbound_at_this_structure_or_too_weakly_bound_for_a_rate_in": ["RPBE"]}, "in_rev-vdW-DF2": {"bonded": "Mo to 1 Mo and 4 Si; N to 1 Si (×3)", "bonds_to_the_slab_Å": {"Mo1–Si(s)": [2.82, 2.85, 3.07, 3.13], "Mo1–Mo(s)": [3.19], "N29–Si(s)": [1.74], "N34–Si(s)": [1.85], "N43–Si(s)": [1.82]}, "own_bonds_Å": {"C2–C6": 1.54, "C6–C7": 1.54, "C6–C11": 1.54, "Mo1–N15": 1.75, "C6–N15": 1.46, "C16–C20": 1.55, "C20–C21": 1.53, "C20–C25": 1.55, "Mo1–N29": 2.16, "C20–N29": 1.51, "Mo1–N34": 2.39, "C30–N34": 1.49, "N34–C35": 1.48, "Mo1–N43": 2.4, "C39–N43": 1.48, "N43–C44": 1.47}, "bader_charge_e": -1.56, "bader_charges_e": {"Mo1": 1.52, "C2": 0.03, "C6": 0.36, "C7": 0.02, "C11": 0.04, "N15": -0.97, "C16": 0.01, "C20": 0.33, "C21": 0.03, "C25": 0.01, "N29": -1.51, "C30": 0.29, "N34": -1.34, "C35": 0.29, "C39": 0.29, "N43": -1.35, "C44": 0.3}, "work_function_eV": {"clean": 5.08, "with_it": 3.73}, "d_band_centre_of_the_bonded_atoms_when_clean_eV": -0.1, "largest_move_of_a_slab_atom_Å": 0.49, "wavenumbers_cm-1": "32 55 62 70 78 92 105 122 130 134 141 157 170 175 183 190 200 206 222 233 236 252 259 263 270 277 282 302 308 310 319 330 339 352 371 379 381 393 423 445 457 475 482 507 516 535 549 562 613 765 785 880 882 891 894 896 897 901 924 929 1003 1003 1005 1007 1008 1008 1064 1074 1094 1109 1112 1125 1133 1141 1162 1169 1175 1184 1198 1202 1206 1337 1339 1340 1342 1370 1371 1375 1381 1401 1406 1408 1410 1419 1420 1422 1424 1427 1428 1429 1432 1437 1438 1440 1447 1449 1455 1456 1457 1474 1479 2879 2900 2909 2910 2937 2943 2944 2951 2951 2957 2976 2986 2995 3001 3002 3005 3013 3015 3016 3024 3027 3044 3044 3051 3052 3056 3057 3070 3083 3105", "poses_and_their_eV_above_it_on_the_structures_mesh": [["Mo to 1 Mo and 4 Si; N to 1 Si (×3)", 0.0], ["Mo to 1 Mo and 3 Si; N to 1 Si (×2); N to 1 Mo and 1 Si", 0.43]], "structure_Å": "Mo1 0.00 0.00 1.53; C2 0.82 1.73 5.07; H3 1.86 1.57 4.76; H4 0.81 2.51 5.85; H5 0.44 0.79 5.51; C6 -0.08 2.17 3.90; C7 0.38 3.50 3.29; H8 -0.25 3.76 2.42; H9 1.42 3.48 2.96; H10 0.28 4.30 4.03; C11 -1.49 2.39 4.48; H12 -1.89 1.47 4.93; H13 -2.19 2.76 3.72; H14 -1.41 3.15 5.27; N15 -0.07 1.11 2.89; C16 -0.49 -4.21 2.73; H17 -0.46 -4.83 3.64; H18 -0.23 -4.87 1.88; H19 -1.52 -3.87 2.59; C20 0.53 -3.06 2.87; C21 0.26 -2.29 4.17; H22 1.00 -1.48 4.30; H23 0.34 -2.96 5.03; H24 -0.74 -1.83 4.17; C25 1.90 -3.78 2.98; H26 2.26 -4.10 1.99; H27 2.67 -3.16 3.45; H28 1.78 -4.68 3.60; N29 0.46 -2.10 1.70; C30 -3.13 0.52 2.47; H31 -2.91 1.56 2.17; H32 -2.87 0.38 3.52; H33 -4.21 0.34 2.34; N34 -2.35 -0.43 1.64; C35 -2.74 -1.78 2.09; H36 -3.83 -1.91 2.03; H37 -2.28 -2.53 1.44; H38 -2.42 -1.93 3.13; C39 2.85 1.48 2.05; H40 2.31 2.24 1.48; H41 3.94 1.59 1.85; H42 2.69 1.62 3.12; N43 2.40 0.12 1.67; C44 3.16 -0.84 2.49; H45 4.24 -0.59 2.44; H46 2.83 -0.79 3.54; H47 3.04 -1.85 2.10; Mo(s) 0.90 1.31 -1.23; Si(s) -0.51 -0.80 -1.15; Si(s) 0.70 -2.60 0.05; Si(s) -1.22 2.04 0.01; Si(s) 2.65 -0.13 -0.12; Si(s) -2.84 -0.17 -0.12"}, "doubts": ["Some of these results are doubtful; see the notes after them."], "notes_on_the_results": {"doubts": ["In DFT 2 of its 4 starts didn't stay whole, and the lowest of those became Mo((CH3)3CN)2(N(CH3)2)* + N(CH3)2*, so this minimum may be a high and short-lived one, whose energy is no guide to how strongly the face binds it."]}, "run_times": ["a search for a fragment's poses with the learned potential PET-MAD (147 atoms): 3,302 s on 16 vCPUs (AMD EPYC).", "relaxations with a learned potential, and not DFT (147 atoms): 45 s on one shared H100.", "rev-vdW-DF2 relaxation of a slab, 5 runs (100 to 147 atoms): 159 to 2,022 s each on 16 vCPUs (AMD EPYC, Intel Xeon).", "rev-vdW-DF2 single point on a slab, with a search for lower electronic states, 3 runs (100 to 147 atoms): 22 to 186 s each on 16 vCPUs (AMD EPYC).", "r²SCAN+rVV10 single point on a slab, with a search for lower electronic states, 2 runs (100 to 147 atoms): 117 to 372 s each on 16 vCPUs (AMD EPYC, Intel Xeon).", "optB88-vdW single point on a slab, with a search for lower electronic states, 2 runs (100 to 147 atoms): 34 to 53 s each on 16 vCPUs (AMD EPYC, Intel Xeon).", "RPBE single point on a slab, with a search for lower electronic states, 2 runs (100 to 147 atoms): 27 to 37 s each on 16 vCPUs (AMD EPYC).", "rev-vdW-DF2 force constants of an adsorbate by finite differences in the DFT code, 8 runs (147 atoms): 637 to 2,975 s each on 16 vCPUs (AMD EPYC, Intel Xeon)."]}